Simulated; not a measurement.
{"formula": "CuCd(SeO3)2", "space_group": "P2_1/c", "property": "the gap and the moments in a hybrid functional", "method": {"name": "a hybrid functional, starting from the crystal as relaxed in r²SCAN", "program": "dft", "settings": {"hybrid": "PBE0"}, "run_in": "PBE0", "as_run": ["The DFT code calculated the crystal as relaxed in r²SCAN, with no atom moved and in its magnetic order, in PBE0, which has 25% exact exchange at every range, with the rest of exchange and correlation from PBE."], "in_general": "Bands and any moments are made self-consistent in the hybrid from the ground state's magnetic order, with atoms held and without spin–orbit coupling. The less a crystal screens, the more exact exchange it needs. In our tests against 125 nonmagnetic solids' measured gaps, HSE06 was mostly nearer where PBE0 gave under 5 eV, which averaged 0.5 too wide. PBE0 was nearer above. Beyond 6.5 eV both fell short. The DFT code gives the levels and the moments, and our own scripts find the band edges among them."}, "notes": ["The DFT code calculated the crystal as relaxed in r²SCAN, with no atom moved and in its magnetic order, in PBE0, which has 25% exact exchange at every range, with the rest of exchange and correlation from PBE."], "values": {"band_gap_by_PBE0_in_eV": 4.8}, "structure": {"cell": {"a": 7.495, "b": 10.497, "c": 7.285, "beta": 93.77}, "sites": [["Cu", "4e", 0.1842, 0.0837, 0.4755], ["Cd", "4e", 0.241, 0.0466, 0.0173], ["Se", "4e", 0.0657, 0.7217, 0.7471], ["Se", "4e", 0.4437, 0.6044, 0.1962], ["O", "4e", 0.0417, 0.6244, 0.9314], ["O", "4e", 0.0422, 0.6135, 0.5718], ["O", "4e", 0.141, 0.2063, 0.2726], ["O", "4e", 0.2842, 0.0134, 0.7101], ["O", "4e", 0.3678, 0.012, 0.3315], ["O", "4e", 0.4797, 0.633, 0.4236]], "relaxed_in": "r²SCAN", "starting_structure": "a measured one from the Crystallography Open Database"}, "notes_on_the_results": {"notes": ["Band gap (PBE0): 4.80 eV, direct. That is in the zone of the magnetic cell, which is twice as large as the crystal's primitive cell and folds its bands. r²SCAN's own gap is 1.74 eV, and direct.", "Moments in PBE0: Cu 0.75 (0.68 before) μB, with a net moment of 0.00 μB per formula unit."]}, "run_times": {"this_calculation": ["PBE0 single point with band energies (80 atoms, 4 k-points, bands at 1 k-point, spin-polarised): 2.6 min on 32 vCPUs (Intel Xeon)."]}}